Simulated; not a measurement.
{"formula": "C10H10Fe2O6Se2Sn", "space_group": "P-1", "property": "electric field gradients and quadrupole couplings", "method": {"name": "r²SCAN+rVV10", "program": "dft", "known_error": "In our tests on 74 crystals, 83 quadrupole couplings of various elements lay typically 10% from the measured ones, and within 25% four times in five, though small ones can be far off."}, "notes": ["The gradients are for atoms at rest. Vzz is the tensor's principal value of largest size. A coupling is the size of eQVzz/h, for the isotope's tabulated quadrupole moment Q (Stone, IAEA, INDC(NDS)-0833, 2021). A site's number counts its element's sites in the structure's order.", "Spin–orbit coupling is left out, which can move the gradients at and beside Sn. In our tests it moved some heavy elements' by next to nothing, and Bi's in Bi₂Se₃ by over half.", "Our tests had no ²H. Where water or a CH₃, NH₃ or NH₄ group turns, a measured coupling is an average, and can be far smaller.", "The remaining notes are on the crystal's structure and ground state.", "In a crystal of molecules, the gap in r²SCAN+rVV10 was typically 35 to 45% narrower than by G₀W₀ in our tests."], "caution": "Some of these results are doubtful; see the notes after them.", "values": {"sites": {"Fe1": {"Vzz_1e21_V_per_m2": -4.07, "asymmetry": 0.32}, "Fe2": {"Vzz_1e21_V_per_m2": -4.42, "asymmetry": 0.5}, "Sn": {"Vzz_1e21_V_per_m2": -9.48, "asymmetry": 0.61}, "H1": {"Vzz_1e21_V_per_m2": 2.89, "asymmetry": 0.02, "isotope": "2H", "quadrupole_coupling_size_MHz": 0.2, "highest_NQR_line_MHz": 0.15}, "H2": {"Vzz_1e21_V_per_m2": 2.9, "asymmetry": 0.02, "isotope": "2H", "quadrupole_coupling_size_MHz": 0.201, "highest_NQR_line_MHz": 0.152}, "H3": {"Vzz_1e21_V_per_m2": 2.89, "asymmetry": 0.02, "isotope": "2H", "quadrupole_coupling_size_MHz": 0.2, "highest_NQR_line_MHz": 0.151}, "H4": {"Vzz_1e21_V_per_m2": 2.81, "asymmetry": 0.05, "isotope": "2H", "quadrupole_coupling_size_MHz": 0.194, "highest_NQR_line_MHz": 0.148}, "H5": {"Vzz_1e21_V_per_m2": 2.83, "asymmetry": 0.05, "isotope": "2H", "quadrupole_coupling_size_MHz": 0.196, "highest_NQR_line_MHz": 0.149}, "H6": {"Vzz_1e21_V_per_m2": 2.8, "asymmetry": 0.06, "isotope": "2H", "quadrupole_coupling_size_MHz": 0.194, "highest_NQR_line_MHz": 0.148}, "H7": {"Vzz_1e21_V_per_m2": 2.89, "asymmetry": 0.03, "isotope": "2H", "quadrupole_coupling_size_MHz": 0.199, "highest_NQR_line_MHz": 0.151}, "H8": {"Vzz_1e21_V_per_m2": 2.93, "asymmetry": 0.02, "isotope": "2H", "quadrupole_coupling_size_MHz": 0.203, "highest_NQR_line_MHz": 0.153}, "H9": {"Vzz_1e21_V_per_m2": 2.78, "asymmetry": 0.06, "isotope": "2H", "quadrupole_coupling_size_MHz": 0.192, "highest_NQR_line_MHz": 0.147}, "H10": {"Vzz_1e21_V_per_m2": 2.93, "asymmetry": 0.03, "isotope": "2H", "quadrupole_coupling_size_MHz": 0.203, "highest_NQR_line_MHz": 0.153}, "C1": {"Vzz_1e21_V_per_m2": -6.61, "asymmetry": 0.1}, "C2": {"Vzz_1e21_V_per_m2": -6.58, "asymmetry": 0.12}, "C3": {"Vzz_1e21_V_per_m2": -6.63, "asymmetry": 0.01}, "C4": {"Vzz_1e21_V_per_m2": 0.44, "asymmetry": 0.46}, "C5": {"Vzz_1e21_V_per_m2": 2.87, "asymmetry": 0.36}, "C6": {"Vzz_1e21_V_per_m2": -6.58, "asymmetry": 0.13}, "C7": {"Vzz_1e21_V_per_m2": -6.6, "asymmetry": 0.13}, "C8": {"Vzz_1e21_V_per_m2": 2.96, "asymmetry": 0.24}, "C9": {"Vzz_1e21_V_per_m2": 0.194, "asymmetry": 0.52}, "C10": {"Vzz_1e21_V_per_m2": -6.6, "asymmetry": 0.01}, "O1": {"Vzz_1e21_V_per_m2": 1.22, "asymmetry": 0.97, "isotope": "17O", "quadrupole_coupling_size_MHz": 0.756, "highest_NQR_line_MHz": 0.201}, "O2": {"Vzz_1e21_V_per_m2": 1.18, "asymmetry": 0.53, "Vzz_axis": "at 88° to its shortest bond (to C)", "isotope": "17O", "quadrupole_coupling_size_MHz": 0.728, "highest_NQR_line_MHz": 0.208}, "O3": {"Vzz_1e21_V_per_m2": -1.28, "asymmetry": 0.19, "Vzz_axis": "towards a neighbouring C", "isotope": "17O", "quadrupole_coupling_size_MHz": 0.795, "highest_NQR_line_MHz": 0.237}, "O4": {"Vzz_1e21_V_per_m2": 1.18, "asymmetry": 0.42, "Vzz_axis": "at 89° to its shortest bond (to C)", "isotope": "17O", "quadrupole_coupling_size_MHz": 0.731, "highest_NQR_line_MHz": 0.212}, "O5": {"Vzz_1e21_V_per_m2": -1.11, "asymmetry": 0.08, "Vzz_axis": "towards a neighbouring C", "isotope": "17O", "quadrupole_coupling_size_MHz": 0.686, "highest_NQR_line_MHz": 0.205}, "O6": {"Vzz_1e21_V_per_m2": 1.19, "asymmetry": 0.52, "Vzz_axis": "at 90° to its shortest bond (to C)", "isotope": "17O", "quadrupole_coupling_size_MHz": 0.734, "highest_NQR_line_MHz": 0.21}, "Se1": {"Vzz_1e21_V_per_m2": 28.2, "asymmetry": 0.75}, "Se2": {"Vzz_1e21_V_per_m2": 27.7, "asymmetry": 0.77}}}, "structure": {"cell": {"a": 8.969, "b": 9.793, "c": 10.21, "alpha": 64.36, "beta": 85.19, "gamma": 88.19}, "sites": [["Fe", "2i", 0.0601, 0.1566, 0.1377], ["Fe", "2i", 0.3273, 0.2582, 0.0979], ["Sn", "2i", 0.3248, 0.7684, 0.4167], ["H", "2i", 0.0454, 0.6529, 0.4671], ["H", "2i", 0.159, 0.5216, 0.5995], ["H", "2i", 0.1699, 0.5349, 0.4196], ["H", "2i", 0.1505, 0.9105, 0.5492], ["H", "2i", 0.3359, 0.9732, 0.5303], ["H", "2i", 0.3377, 0.7805, 0.1458], ["H", "2i", 0.3804, 0.2127, 0.5537], ["H", "2i", 0.4246, 0.4045, 0.5023], ["H", "2i", 0.485, 0.8917, 0.1548], ["H", "2i", 0.4722, 0.3236, 0.3791], ["C", "2i", 0.0063, 0.2248, 0.9579], ["C", "2i", 0.0423, 0.6972, 0.8409], ["C", "2i", 0.0627, -0.0017, 0.7679], ["C", "2i", 0.1545, 0.5985, 0.4848], ["C", "2i", 0.2501, 0.949, 0.4733], ["C", "2i", 0.3026, 0.4305, 0.1119], ["C", "2i", 0.3582, 0.3526, 0.9068], ["C", "2i", 0.366, 0.8643, 0.1836], ["C", "2i", 0.4628, 0.3019, 0.4935], ["C", "2i", 0.4893, 0.791, 0.8512], ["O", "2i", 0.0296, 0.7263, 0.1589], ["O", "2i", 0.1079, 0.6003, 0.8284], ["O", "2i", 0.1419, 0.0992, 0.7038], ["O", "2i", 0.2877, 0.544, 0.1193], ["O", "2i", 0.3701, 0.8257, 0.816], ["O", "2i", 0.3801, 0.4127, 0.7823], ["Se", "2i", 0.192, 0.1501, 0.3322], ["Se", "2i", 0.2665, 0.0479, 0.0537]], "relaxed_in": "r²SCAN+rVV10", "starting_structure": "a measured one from the Crystallography Open Database"}, "ground_state": {"method": "r²SCAN+rVV10", "program": "dft", "energy_above_hull_meV_per_atom": 330, "magnetic_order": "none"}, "notes_on_the_results": {"notes": ["By Löwdin's projections, O1's p orbital along the axis of Vzz holds 1.48 electrons, and the two across it 1.53 each on average; O3's p orbital along the axis of Vzz holds 1.57 electrons, and the two across it 1.49 each on average; O6's p orbital along the axis of Vzz holds 1.48 electrons, and the two across it 1.54 each on average. These counts move charge from anions to cations, so they compare only between sites with like neighbours, and to about 0.03 electron. In our tests an imbalance of under 0.2 electron followed the gradient poorly.", "Where the asymmetry is near 1, Vzz's sign and axis say little."]}, "run_times": {"this_property": ["r²SCAN+rVV10 single point with electric field gradients (62 atoms, 60 k-points): 95 s on 16 vCPUs (Intel Xeon).", "r²SCAN+rVV10 single point (62 atoms, 60 k-points): 2.4 min on 16 vCPUs (Intel Xeon).", "Together these used 64 vCPU-minutes."]}}